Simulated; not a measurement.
{"formula": "Ti2Ni3Sn2", "space_group": "R3m", "property": "electric field gradients and quadrupole couplings", "method": {"name": "r²SCAN", "program": "our DFT code", "known_error": "In our tests on 74 crystals, 83 quadrupole couplings of various elements lay typically 10% from the measured ones, and within 25% four times in five, though small ones can be far off."}, "notes": ["The gradients are for atoms at rest. Vzz is the tensor's principal value of largest size. A coupling is the size of eQVzz/h, for the isotope's tabulated quadrupole moment Q (Stone, IAEA, INDC(NDS)-0833, 2021). A site's number counts its element's sites in the structure's order.", "Spin–orbit coupling is left out, which can move the gradients at and beside Sn. In our tests it moved some heavy elements' by next to nothing, and Bi's in Bi₂Se₃ by over half."], "caution": "Some of these results are doubtful; see the notes after them.", "structure": {"cell": {"a": 4.239, "c": 20.736}, "sites": [["Ti", "3a", 0, 0, 0], ["Ti", "3a", 0, 0, 0.4948], ["Ni", "3a", 0, 0, 0.1229], ["Ni", "3a", 0, 0, 0.6223], ["Ni", "3a", 0, 0, 0.873], ["Sn", "3a", 0, 0, 0.2508], ["Sn", "3a", 0, 0, 0.7452]], "relaxed_in": "r²SCAN", "starting_structure": "a guess, made by putting other elements into another crystal's structure, and relaxing or resizing it with learned potentials"}, "values": {"sites": {"Ti1": {"Vzz_1e21_V_per_m2": -3.17, "asymmetry": 0.0, "Vzz_axis": "along c (towards a neighbouring Ni)", "isotope": "49Ti", "quadrupole_coupling_size_MHz": 18.9, "highest_NQR_line_MHz": 4.05}, "Ti2": {"Vzz_1e21_V_per_m2": 3.02, "asymmetry": 0.0, "Vzz_axis": "along c (towards a neighbouring Ni)", "isotope": "49Ti", "quadrupole_coupling_size_MHz": 18.1, "highest_NQR_line_MHz": 3.87}, "Ni1": {"Vzz_1e21_V_per_m2": -0.34, "asymmetry": 0.0, "isotope": "61Ni", "quadrupole_coupling_size_MHz": 1.35, "highest_NQR_line_MHz": 0.673}, "Ni2": {"Vzz_1e21_V_per_m2": 0.53, "asymmetry": 0.0, "isotope": "61Ni", "quadrupole_coupling_size_MHz": 2.08, "highest_NQR_line_MHz": 1.04}, "Ni3": {"Vzz_1e21_V_per_m2": -0.12, "asymmetry": 0.0, "isotope": "61Ni", "quadrupole_coupling_size_MHz": 0.452, "highest_NQR_line_MHz": 0.226}, "Sn1": {"Vzz_1e21_V_per_m2": 2.45, "asymmetry": 0.0}, "Sn2": {"Vzz_1e21_V_per_m2": -1.26, "asymmetry": 0.0}}}, "ground_state": {"method": "r²SCAN", "program": "our DFT code", "energy_above_hull_meV_per_atom": 68, "magnetic_order": "none"}, "notes_on_the_results": {"notes": ["The gradient at Ni1, Ni2 and Ni3 is less sure than the known error says. In our repeats of gradients over 0.3 × 10²¹ V/m² that passed our other checks, our DFT code's and VASP's sizes differed by over a quarter at 17 of 48 sites of Ni and 12 of 44 of Ir, against 4% of all others.", "At Ni1, Ni2, Ni3, Sn1 and Sn2, a coarser mesh of k-points may change the gradient by up to a quarter, or by 0.04 × 10²¹ V/m² where it is small."]}, "run_times": {"this_property": ["Our DFT code, r²SCAN single point with electric field gradients (7 atoms, 4,000 k-points): 36 s on 16 vCPUs (AMD EPYC).", "Our DFT code, r²SCAN single point with electric field gradients (7 atoms, 1,728 k-points): 59 s on 4 vCPUs (AMD EPYC).", "Together these used 14 vCPU-minutes."]}}